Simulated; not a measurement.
{"formula": "CuSbSe2", "space_group": "Pnma", "property": "effective masses", "method": {"name": "r²SCAN+rVV10 without spin–orbit coupling or phonons, as the bare bands' conductivity masses, averaged over each edge's carriers at 300 K", "program": "The DFT code and BoltzTraP2 26.3.1", "known_error": "In our tests against HSE06 with spin–orbit coupling, r²SCAN's mean masses were 8% off for the electrons of 12 semiconductors and 13% off for the holes of nine, which were mostly too light."}, "notes": ["The layers lie in the ab plane.", "By the lengths of its bonds it only just counts as layered, so the mass within its layers needn't be that of separate sheets.", "A carrier's mass is the harmonic mean over directions.", "The distance to the next band is the least at one k-point, among the states within 0.1 eV of the edge.", "Spin–orbit coupling on its heavy atoms can change the masses markedly.", "Spin–orbit coupling splits a degenerate valence top, and can make the holes' density-of-states mass lighter.", "Coordinates of k are in the reciprocal axes of the conventional cell.", "The remaining notes are on the crystal's structure and ground state.", "r²SCAN+rVV10 puts Cu's and Ag's filled d levels too high, so such a compound's gap is typically 0.6 to 1.1 eV too narrow, and can close."], "values": {"electron_mass_mₑ": 0.5, "electron_masses_by_direction_mₑ": {"along a": 0.35, "along b": 0.57, "along c": 0.73}, "electron_mass_within_layers_mₑ": 0.44, "electron_density_of_states_mass_mₑ": 1.4, "effective_density_of_conduction_states_at_300_K_per_cm3": 4.1e+19, "conduction_bottom_at": "near k = (0.5, 0.45, 0.5)", "distance_to_the_next_conduction_band_eV": 0.0, "hole_mass_mₑ": 1.7, "hole_masses_by_direction_mₑ": {"along a": 1.4, "along b": 1.5, "along c": 2.3}, "hole_mass_within_layers_mₑ": 1.5, "hole_density_of_states_mass_mₑ": 3.1, "effective_density_of_valence_states_at_300_K_per_cm3": 1.4e+20, "valence_top_at": "zone-boundary point k = (0, 0, 0.5)", "distance_to_the_next_valence_band_eV": 0.0}, "structure": {"cell": {"a": 6.347, "b": 3.969, "c": 14.923}, "sites": [["Cu", "4c", 0.2462, 0.25, 0.1716], ["Sb", "4c", 0.2749, 0.25, 0.9404], ["Se", "4c", 0.1213, 0.25, 0.3236], ["Se", "4c", 0.3756, 0.25, 0.5972]], "relaxed_in": "r²SCAN+rVV10", "starting_structure": "a calculated one from the Materials Project"}, "ground_state": {"method": "r²SCAN+rVV10", "program": "dft", "energy_above_hull_meV_per_atom": 0, "magnetic_order": "none"}, "notes_on_the_results": {"notes": ["Two bands meet at the conduction bottom.", "Two bands meet at the valence top."]}, "run_times": {"this_property": ["r²SCAN+rVV10 single point with band energies, 6 runs (16 atoms, 72 k-points): from 10 s (bands at 36 k-points) to 48 s (bands at 320 k-points) on 16 vCPUs, summing to 3.4 min.", "r²SCAN+rVV10 single point with band energies (16 atoms, 72 k-points, bands at 2 k-points): 21 s on 4 vCPUs (AMD EPYC).", "BoltzTraP2, band interpolation and Boltzmann transport (16 atoms, 11 bands, 687 irreducible k-points): 19 s on 4 vCPUs (AMD EPYC).", "Together these used 57 vCPU-minutes."]}}